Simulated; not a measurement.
{"formula": "SrMn(BO3)2", "space_group": "R-3", "property": "band gap and magnetic moments under pressure", "method": {"name": "r²SCAN+U (U = 1.7 eV on Mn), from cells of slightly less and more volume with the shape and atoms relaxed, at 0 K", "program": "dft", "known_error": "In our tests of r²SCAN on nine mostly stiff crystals without moments, the gap's dE/d ln V was on average 1.0 eV from the measured one and its dE/dP 7 meV per GPa, though a soft crystal's error per GPa can be many times that, and those tests say nothing of a magnet's slopes."}, "notes": ["The remaining notes are on the crystal's structure and ground state.", "In our tests on oxides, the gap in r²SCAN with a U missed measured ones by 0.5 eV on average, and was about as often too wide as too narrow.", "r²SCAN+U can choose the wrong magnetic order, or give one to a crystal that really has none."], "caution": "The crystal's structure or ground state is in some doubt; see the notes after the results.", "structure": {"cell": {"a": 4.793, "c": 16.392}, "sites": [["Sr", "3a", 0, 0, 0], ["Mn", "3b", 0, 0, 0.5], ["B", "6c", 0, 0, 0.229], ["O", "18f", 0.0221, 0.4146, 0.901]], "relaxed_in": "r²SCAN+U (U = 1.7 eV on Mn)", "starting_structure": "a calculated one from the Open Quantum Materials Database"}, "values": {"gap_slope_with_pressure_meV_per_GPa": 37.6, "gap_slope_with_log_volume_eV": -4.39, "least_direct_gap_slope_with_log_volume_eV": -4.64, "log_moment_slope_with_log_volume": 0.4, "hydrostatic_bulk_modulus_GPa": 117}, "ground_state": {"method": "r²SCAN+U", "program": "dft", "energy_above_hull_meV_per_atom": 18, "band_gap_eV": 2.52, "magnetic_order": "antiferromagnetic", "kind_of_order_is_decided_in_this_method": false}, "notes_on_the_results": {"notes": ["With 2% less and more volume (steps of 0.02 in ln V), and the shape and atoms relaxed, in the same magnetic order, the pressure changes by +2.43 and −2.24 GPa, which is a bulk modulus of 117 GPa. Each 1% of volume changes a by 0.16% and c by 0.68%.", "The r²SCAN+U gap changes by +87 meV when squeezed and by −89 meV when stretched, so dE/d ln V is −4.39 eV and dE/dP is 37.6 meV per GPa.", "The least direct gap changes by +92 meV when squeezed and by −94 meV when stretched, so its dE/d ln V is −4.64 eV and its dE/dP is 39.7 meV per GPa.", "The integral of the spin density's size, which is 0.34 μB per atom, changes by −0.77% when squeezed and by +0.82% when stretched, so d ln m/d ln V is 0.40.", "The remaining notes are on the crystal's structure and ground state.", "The magnetic order is undecided, since the lowest states are too close to rank with confidence.", "The gap depends on the order: in r²SCAN+U and on the same k-points, another state, with a net moment of 3.0 μB per formula unit, has a gap that is 0.13 eV narrower."]}, "run_times": {"this_property": ["r²SCAN+U relaxation in a fixed cell, 7 runs (20 atoms, 242 k-points, spin-polarised): from 10 s (1 step) to 31 s (5 steps) on 16 vCPUs (AMD EPYC), summing to 2.4 min.", "r²SCAN+U single point with band energies, 3 runs (20 atoms, 242 k-points, bands at 30 k-points, spin-polarised): 11 to 23 s each on 16 vCPUs (AMD EPYC), summing to 48 s.", "Together these used 51 vCPU-minutes."]}}